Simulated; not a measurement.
{"material": "amorphous SiO₂/largely crystalline HfO₂ with an oxide layer of 50% Ce and 50% Mg", "family": "dipole layers between amorphous silica and largely crystalline hafnia", "design": {"dopant": "Ce", "codopant": "Mg", "share": 50}, "added_cations_1e14_per_cm2": {"Ce": 3.63, "Mg": 3.63}, "method": "Learned potentials made this structure. NEP89 quenched the two films, and PET-MAD relaxed them, and then, with every mass set to 25 u, melted the middle of the stack at 5000 K, held it at 3200 K for 4.5 ps, cooled it to 1400 K in 9 ps and then to 100 K, and relaxed it. r²SCAN at 500 eV (PAW, Γ point, dipole correction) then relaxed it for up to 12 steps, towards 0.12 eV/Å. Atoms tagged 0 stayed where the potentials put them, and those tagged 2 moved as one body. The undoped stacks' and crystalline oxides' values were calculated beforehand in the DFT code, with the same PAW files. A threshold shift is the vacuum step of a blank, which is the same stack with a layer of HfO₂, less this stack's.", "check_against_measurements": "This method missed its check: for six elements, differences between mean shifts were 0.32 V off, where 0.25 was allowed and predicting no change gives 0.44. That supports a large change's direction, and not its size. The other quantities are unchecked. No measured shift was compared for Ce.", "limits": "There is no silicon channel, gate metal or fixed charge, and the layer was put at the interface by hand. The potentials have no explicit long-range electrostatics. PET-MAD's energies favour large dipoles more than r²SCAN's do, so it probably exaggerates differences between layers. The slab's free faces can set its gap. The melt's height is fixed by an assumed volume for each oxide, which the added thickness mostly repeats.", "note": "This is one small glass. Its step scatters from glass to glass by 0.6 to 1.2 V, depending on the layer, so only the mean of many is a prediction. A state's shares are as the DFT code divides it among the atoms, and another division would give other shares.", "zero_of_the_shifts": "The blank only adds HfO₂ to HfO₂, which should shift nothing, yet its vacuum step lies 0.26 ± 0.05 V from that of the stack with no layer, for an unknown cause. So the zero of these shifts is unsure by about that much, and those from the blank were mostly more negative than the measured ones.", "threshold_shift_of_all_cells_V": {"mean": -0.422, "standard_error": 0.064, "cells": 125, "mean_from_the_stack_with_no_layer": -0.147}, "r2SCAN": {"vacuum_step_hafnia_less_silica_eV": 0.178, "slab_gap_eV": 0.387, "highest_filled_state_shares": {"Si": 0.0, "O": 0.95, "Hf": 0.05, "Mg": 0.0, "Ce": 0.0}, "lowest_empty_state_shares": {"Si": 0.0, "O": 0.04, "Hf": 0.0, "Mg": 0.0, "Ce": 0.96}, "threshold_shift_V": -2.019, "largest_force_left_eV_per_angstrom": 0.1, "dopants": {"Ce": {"effective_coordination_number": 4.4, "oxygen_bond_angstrom": 2.207, "share_of_its_oxygens_on_Si": 0.5, "share_of_its_oxygens_on_Hf": 0.65}, "Mg": {"effective_coordination_number": 4.18, "oxygen_bond_angstrom": 2.008, "share_of_its_oxygens_on_Si": 0.29, "share_of_its_oxygens_on_Hf": 0.71}}, "Si_O_Si_bridges": 42, "oxygens_on_one_Si": 12, "O_O_bonds": 0}, "structure_from_the_learned_potentials": {"cell_angstrom": [10.5, 10.5, 29.0], "elements": "Si O O O O Si Si O O O Si O Si O O Si Si O Si Si O O O O O O O Si O O Si O O O O O O O Si O Si Si O O Si O Si O O O O Si O O O O Si O O O Si O O Si O O Si O O Si Si Si O O O O Hf O O Hf Hf O O O O O Hf O O O O O Hf O O O Hf O O O O O O Hf O O Hf Hf Hf O O O O O Hf O O Hf Hf Hf O O Hf O O Hf O O O O Hf Hf O O Hf O Hf O Hf Hf O Hf Hf O O O Mg Mg Ce Ce Mg O O O O Ce O Mg O O O O Ce O", "tags": "11111010010010001101010101001101001111001001101010010010000111100101101111211121121112111212112221221111212212122111111222222121212211222212222211111111111111111111", "positions_angstrom": [[7.888, 5.746, 13.57], [1.82, 8.198, 11.387], [2.128, 7.779, 17.948], [7.047, 9.507, 12.002], [7.681, 1.181, 15.699], [1.683, 9.349, 5.961], [9.177, 6.846, 9.635], [3.358, 4.165, 8.557], [4.925, 0.256, 5.718], [9.648, 5.75, 10.769], [9.61, 0.079, 6.145], [5.833, 0.377, 8.185], [4.057, 1.95, 11.483], [0.012, 7.313, 8.837], [5.95, 8.423, 5.389], [5.747, 9.278, 8.455], [8.553, 2.101, 10.032], [3.032, 2.208, 12.776], [7.364, 8.308, 6.233], [6.579, 3.326, 12.158], [2.105, 6.207, 7.804], [4.886, 3.98, 14.522], [8.967, 1.576, 5.967], [6.777, 2.304, 13.354], [4.511, 8.769, 7.51], [5.563, 8.986, 9.975], [7.072, 8.589, 7.816], [4.584, 9.181, 5.916], [8.587, 0.492, 10.421], [1.702, 0.186, 12.198], [1.116, 0.447, 8.266], [5.001, 3.27, 11.648], [8.209, 4.13, 6.657], [3.106, 8.949, 5.238], [7.077, 4.838, 12.47], [2.893, 6.198, 12.598], [7.371, 2.796, 10.842], [4.821, 0.5, 11.642], [8.014, 2.541, 6.889], [8.266, 6.064, 8.558], [10.07, 8.534, 15.964], [0.682, 6.831, 7.433], [0.907, 7.991, 6.354], [8.413, 8.158, 10.203], [5.443, 9.519, 11.479], [1.533, 2.036, 8.251], [8.501, 9.509, 11.107], [8.243, 2.182, 8.461], [1.403, 4.838, 9.925], [2.145, 10.183, 7.273], [6.48, 2.259, 6.482], [1.032, 9.638, 11.226], [10.131, 0.107, 7.703], [10.202, 5.732, 6.777], [4.272, 1.712, 16.335], [7.892, 6.78, 6.064], [8.597, 5.654, 7.008], [3.987, 2.076, 7.291], [8.492, 9.428, 5.826], [0.603, 4.321, 12.343], [1.987, 1.07, 13.53], [3.487, 6.564, 10.063], [9.908, 3.001, 10.324], [5.31, 1.259, 6.922], [0.48, 10.253, 5.267], [3.43, 1.974, 9.985], [3.064, 2.584, 8.489], [1.137, 10.253, 9.736], [4.451, 8.343, 12.058], [2.675, 5.5, 9.124], [3.236, 7.315, 11.528], [0.132, 4.385, 10.814], [3.695, 0.089, 20.229], [8.958, 5.218, 18.096], [1.979, 9.192, 21.948], [9.069, 0.001, 18.147], [7.356, 9.336, 18.26], [0.202, 7.751, 19.778], [8.978, 9.192, 21.947], [5.332, 5.428, 15.973], [1.862, 6.406, 19.545], [3.729, 8.866, 23.761], [3.667, 5.696, 20.018], [3.54, 4.812, 16.664], [0.143, 2.505, 19.87], [1.975, 1.219, 21.747], [0.114, 3.808, 18.247], [6.685, 8.443, 16.584], [9.541, 8.034, 17.437], [5.478, 3.94, 21.947], [6.958, 2.478, 19.547], [8.979, 3.944, 21.95], [7.29, 4.081, 18.321], [4.062, 7.122, 15.704], [3.728, 1.173, 23.701], [0.227, 6.425, 23.712], [3.73, 10.305, 22.23], [8.877, 2.623, 18.024], [7.228, 6.424, 23.706], [1.979, 3.944, 21.945], [0.347, 0.002, 20.044], [7.277, 10.479, 20.093], [3.915, 2.436, 19.216], [5.354, 1.13, 19.657], [0.231, 3.614, 23.76], [7.34, 7.736, 19.386], [5.478, 7.72, 23.337], [0.227, 10.307, 22.231], [5.925, 2.159, 15.181], [7.227, 3.614, 23.762], [0.219, 5.19, 20.088], [0.227, 8.868, 23.76], [8.976, 1.22, 21.75], [1.643, 5.16, 14.614], [2.29, 6.326, 16.261], [1.351, 5.386, 17.84], [6.806, 6.281, 14.674], [8.914, 1.398, 19.657], [8.993, 6.569, 19.596], [8.978, 7.72, 23.338], [8.979, 6.471, 21.753], [3.73, 6.424, 23.709], [5.478, 2.468, 23.336], [5.476, 1.219, 21.75], [0.228, 1.174, 23.703], [2.062, 1.397, 19.578], [7.226, 8.865, 23.761], [2.704, 0.13, 14.61], [5.476, 6.467, 21.753], [1.651, 2.547, 17.907], [8.978, 2.469, 23.336], [1.977, 7.721, 23.341], [9.237, 4.998, 14.088], [7.338, 5.212, 20.131], [0.229, 5.059, 22.238], [5.479, 9.19, 21.945], [3.729, 5.058, 22.236], [7.229, 1.173, 23.708], [0.628, 9.246, 18.435], [7.229, 5.056, 22.235], [1.977, 6.471, 21.756], [1.978, 2.469, 23.333], [7.23, 10.307, 22.234], [3.728, 3.615, 23.761], [6.528, 3.594, 16.474], [5.931, 5.583, 17.904], [3.269, 4.442, 13.488], [0.25, 3.712, 14.324], [6.861, 8.74, 14.624], [9.637, 1.332, 16.102], [5.611, 6.312, 19.729], [10.301, 3.3, 16.166], [8.96, 9.135, 14.969], [0.579, 7.442, 15.263], [5.475, 10.37, 14.852], [0.306, 6.486, 13.234], [2.262, 10.483, 18.115], [3.42, 3.094, 17.442], [9.999, 9.34, 11.768], [5.578, 10.345, 18.081], [0.687, 1.812, 14.092], [8.592, 7.115, 13.005], [3.806, 10.132, 16.392], [0.48, 9.826, 16.382]]}, "structure_after_r2SCAN": {"cell_angstrom": [10.5, 10.5, 29.0], "elements": "Si O O O O Si Si O O O Si O Si O O Si Si O Si Si O O O O O O O Si O O Si O O O O O O O Si O Si Si O O Si O Si O O O O Si O O O O Si O O O Si O O Si O O Si O O Si Si Si O O O O Hf O O Hf Hf O O O O O Hf O O O O O Hf O O O Hf O O O O O O Hf O O Hf Hf Hf O O O O O Hf O O Hf Hf Hf O O Hf O O Hf O O O O Hf Hf O O Hf O Hf O Hf Hf O Hf Hf O O O Mg Mg Ce Ce Mg O O O O Ce O Mg O O O O Ce O", "tags": "11111010010010001101010101001101001111001001101010010010000111100101101111211121121112111212112221221111212212122111111222222121212211222212222211111111111111111111", "positions_angstrom": [[7.94, 5.722, 13.595], [1.815, 8.166, 11.348], [2.215, 7.716, 17.961], [7.064, 9.489, 12.002], [7.773, 1.137, 15.702], [1.683, 9.349, 5.961], [9.179, 6.839, 9.638], [3.358, 4.165, 8.557], [4.925, 0.256, 5.718], [9.646, 5.729, 10.749], [9.61, 0.079, 6.145], [5.833, 0.377, 8.185], [4.083, 1.95, 11.475], [0.012, 7.313, 8.837], [5.95, 8.423, 5.389], [5.747, 9.278, 8.455], [8.557, 2.102, 10.031], [3.039, 2.198, 12.746], [7.364, 8.308, 6.233], [6.611, 3.304, 12.173], [2.105, 6.207, 7.804], [4.996, 3.95, 14.508], [8.967, 1.576, 5.967], [6.833, 2.241, 13.332], [4.511, 8.769, 7.51], [5.586, 8.991, 9.977], [7.072, 8.589, 7.816], [4.584, 9.181, 5.916], [8.575, 0.494, 10.41], [1.764, 0.104, 12.236], [1.116, 0.447, 8.266], [5.034, 3.262, 11.659], [8.209, 4.13, 6.657], [3.106, 8.949, 5.238], [7.136, 4.806, 12.5], [2.918, 6.186, 12.591], [7.384, 2.816, 10.829], [4.845, 0.499, 11.63], [8.014, 2.541, 6.889], [8.266, 6.064, 8.558], [10.161, 8.51, 15.954], [0.682, 6.831, 7.433], [0.907, 7.991, 6.354], [8.424, 8.153, 10.206], [5.456, 9.514, 11.482], [1.533, 2.036, 8.251], [8.513, 9.514, 11.098], [8.243, 2.182, 8.461], [1.406, 4.836, 9.931], [2.145, 10.183, 7.273], [6.48, 2.259, 6.482], [1.05, 9.623, 11.225], [10.131, 0.107, 7.703], [10.202, 5.732, 6.777], [4.402, 1.707, 16.398], [7.892, 6.78, 6.064], [8.597, 5.654, 7.008], [3.987, 2.076, 7.291], [8.492, 9.428, 5.826], [0.58, 4.312, 12.345], [2.026, 1.056, 13.527], [3.504, 6.554, 10.055], [9.927, 2.982, 10.315], [5.31, 1.259, 6.922], [0.48, 10.253, 5.267], [3.452, 1.975, 9.978], [3.064, 2.584, 8.489], [1.155, 10.264, 9.742], [4.446, 8.344, 12.039], [2.675, 5.5, 9.124], [3.241, 7.306, 11.516], [0.128, 4.376, 10.808], [3.789, -0.001, 20.247], [9.062, 5.161, 18.139], [2.077, 9.104, 21.985], [9.175, -0.056, 18.172], [7.464, 9.276, 18.293], [0.266, 7.681, 19.771], [9.075, 9.104, 21.984], [5.418, 5.385, 16.001], [1.958, 6.347, 19.591], [3.827, 8.778, 23.798], [3.756, 5.628, 20.02], [3.621, 4.741, 16.627], [0.23, 2.434, 19.935], [2.072, 1.131, 21.784], [0.223, 3.752, 18.334], [6.788, 8.419, 16.585], [9.6, 8.013, 17.401], [5.576, 3.852, 21.984], [7.052, 2.403, 19.541], [9.077, 3.856, 21.987], [7.396, 4.026, 18.338], [4.132, 7.059, 15.726], [3.826, 1.085, 23.738], [0.325, 6.337, 23.748], [3.828, 10.217, 22.267], [8.999, 2.567, 18.056], [7.326, 6.336, 23.743], [2.077, 3.856, 21.982], [0.452, -0.081, 20.06], [7.372, 10.403, 20.109], [4.009, 2.359, 19.27], [5.45, 1.055, 19.705], [0.329, 3.526, 23.797], [7.453, 7.674, 19.395], [5.576, 7.631, 23.374], [0.325, 10.219, 22.268], [6.027, 2.132, 15.202], [7.325, 3.526, 23.799], [0.328, 5.119, 20.12], [0.325, 8.779, 23.797], [9.074, 1.132, 21.787], [1.692, 5.124, 14.608], [2.373, 6.281, 16.318], [1.487, 5.304, 17.886], [6.856, 6.29, 14.67], [9.004, 1.338, 19.697], [9.076, 6.475, 19.67], [9.075, 7.632, 23.374], [9.077, 6.383, 21.79], [3.827, 6.336, 23.746], [5.575, 2.38, 23.373], [5.574, 1.131, 21.787], [0.326, 1.086, 23.74], [2.159, 1.318, 19.638], [7.324, 8.777, 23.798], [2.78, 0.21, 14.65], [5.574, 6.379, 21.79], [1.744, 2.478, 17.966], [9.076, 2.38, 23.373], [2.075, 7.633, 23.378], [9.272, 4.971, 14.16], [7.423, 5.131, 20.15], [0.326, 4.971, 22.275], [5.577, 9.102, 21.982], [3.827, 4.969, 22.272], [7.327, 1.085, 23.744], [0.69, 9.177, 18.453], [7.326, 4.968, 22.272], [2.075, 6.383, 21.793], [2.076, 2.381, 23.37], [7.327, 10.219, 22.27], [3.826, 3.527, 23.798], [6.646, 3.568, 16.466], [6.012, 5.517, 17.927], [3.363, 4.456, 13.534], [0.294, 3.669, 14.339], [6.953, 8.764, 14.648], [9.756, 1.301, 16.145], [5.694, 6.227, 19.769], [10.44, 3.247, 16.198], [9.08, 9.093, 14.92], [0.678, 7.402, 15.274], [5.545, 10.338, 14.864], [0.368, 6.422, 13.286], [2.342, 10.427, 18.123], [3.51, 3.07, 17.521], [10.013, 9.366, 11.75], [5.674, 10.286, 18.099], [0.697, 1.776, 14.052], [8.688, 7.053, 12.997], [3.868, 10.156, 16.47], [0.588, 9.779, 16.384]]}, "run_times": ["melt and quench of 2 cells with the learned potential PET-MAD, 64 runs (164 atoms): 2,116 to 5,305 s each on 4 vCPUs (AMD EPYC, Intel Xeon).", "r²SCAN relaxation, 128 runs (164 atoms): 418 to 20,547 s each on 16 vCPUs (AMD EPYC, Intel Xeon).", "HSE06 single point, 4 runs (164 atoms): 503 to 865 s each on 16 vCPUs (AMD EPYC, Intel Xeon)."]}